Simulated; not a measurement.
{"formula": "Sr3Cu2Ga4", "space_group": "C2/m", "property": "Bader charges", "method": {"name": "r²SCAN, with Bader's analysis of the density", "program": "our DFT code", "known_error": "In our tests on over 100 crystals, our DFT code's and VASP's mean charges of an element differed by 0.01 e in the median, and by about 0.3 e at most, in perchlorates, where our DFT code's match a calculation with all the electrons."}, "notes": ["Sites are numbered by element in the order of the structure's list, and are given only where an element's atoms differ by 0.05 e or more.", "A Bader charge is not an oxidation state: in a salt it's usually smaller, and in an alloy it also counts how the atoms share the space.", "Our own script averages the atoms' charges, and gives any maximum of the density on a bond between two like atoms of a non-metal or metalloid to those atoms.", "Electrons between the atoms, as in an electride, count as an atom's unless the density has a maximum there."], "structure": {"cell": {"a": 11.516, "b": 4.275, "c": 9.202, "beta": 109.27}, "sites": [["Sr", "2a", 0, 0, 0], ["Sr", "4i", 0.4, 0, 0.3111], ["Cu", "4i", 0.3159, 0, 0.6933], ["Ga", "4i", 0.1556, 0, 0.4284], ["Ga", "4i", 0.2712, 0, 0.9361]], "relaxed_in": "r²SCAN", "starting_structure": "a calculated one from the Alexandria database"}, "values": {"mean_charges_e": {"Sr": 1.33, "Cu": -0.68, "Ga": -0.66}, "charges_of_unlike_sites_e": {"Ga1": -0.51, "Ga2": -0.81}, "mean_basin_volumes_Å3": {"Sr": 20.7, "Cu": 21.8, "Ga": 27.0}}, "ground_state": {"method": "r²SCAN", "program": "our DFT code", "energy_above_hull_meV_per_atom": 54, "magnetic_order": "none"}, "run_times": {"this_property": ["Our DFT code, r²SCAN single point with Bader charges (9 atoms, 480 k-points): 14 s on 16 vCPUs (AMD EPYC)."]}}